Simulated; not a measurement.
{"formula": "Sr3P3N7", "space_group": "P2/c", "property": "pair of antisites", "of": {"defect": "N and P on each other's sites", "charge": 0}, "method": {"name": "r²SCAN supercell, relaxed in a fixed cell", "program": "dft", "known_error": "It wasn't checked against measurement; in our tests larger cells changed it by up to 0.52 eV, and may change it by more where the two atoms aren't neighbours or leave their sites."}, "notes": ["Two nearby atoms of unlike elements, from among N and P, were exchanged in a supercell of 78 atoms that repeats every 10.1 Å, and all atoms were relaxed in the fixed cell.", "Only the neutral defect was calculated, though in a crystal with a gap a charged one may cost less.", "An element's sites are numbered in the order in which the structure lists them.", "The remaining notes are on the crystal's structure and ground state.", "The gap in r²SCAN is typically 20 to 30% too narrow, by our tests."], "structure": {"cell": {"a": 6.897, "b": 7.439, "c": 7.09, "beta": 104.86}, "sites": [["Sr", "2e", 0, 0.0387, 0.25], ["Sr", "4g", 0.2371, 0.3964, 0.9497], ["P", "2f", 0.5, 0.1313, 0.25], ["P", "4g", 0.3257, 0.2068, 0.5754], ["N", "2f", 0.5, 0.7004, 0.25], ["N", "4g", 0.1094, 0.283, 0.5694], ["N", "4g", 0.3267, 0.014, 0.0996], ["N", "4g", 0.3826, 0.2669, 0.3667]], "relaxed_in": "r²SCAN", "starting_structure": "a calculated one from the Open Quantum Materials Database"}, "values": {"energy_to_exchange_two_nearby_atoms_eV": 7.98}, "ground_state": {"method": "r²SCAN", "program": "dft", "energy_above_hull_meV_per_atom": 0, "magnetic_order": "none"}, "notes_on_the_results": {"notes": ["The cheapest pair is N1–P2 (1.64 Å), whose exchange takes 7.98 eV.", "The mean distance to the atoms that were nearest to each site goes from 1.64 to 1.92 Å with P on N1's site (1 N and 1 P, which end at 1.75 to 2.10 Å) and from 1.64 to 1.79 Å with N on P2's site (1 P and 3 N, which end at 1.27 to 2.77 Å). Those atoms are each site's nearest before the swap, and needn't be so afterwards. The distances that shorten by 0.4 Å or more, to under 3.6 Å, are 1 N–Sr from 3.03 to 2.58 Å, 1 N–Sr from 3.37 to 2.89 Å and 1 N–N from 3.98 to 3.39 Å. One N atom moves by 0.8 Å.", "The crystal's gap in r²SCAN is 3.73 eV, and the swap leaves 2.0 electrons in it, about 0.3 eV above the valence band, and 2.0 empty states in it, about 2.0 eV above the valence band, and 2.0 empty states in it, about 3.1 eV above the valence band. Further filled levels lie up to about 0.1 eV above the valence band.", "A learned potential (PET-OMat) gave DFT its first guesses, and found no other low minimum by pushing the atoms around this pair, leaving aside any in which it goes back. Also relaxed: N2–P2 (1.59 Å), 0.50 eV higher; N4–P1 (1.64 Å), 0.89 eV higher; N3–P1 (1.64 Å), 1.10 eV higher; N4–P2 (1.69 Å), 1.12 eV higher; N3–P2 (1.65 Å), 1.23 eV higher. Further pairs were relaxed only with that potential, which puts N2–P1 (4.38 Å), N2–P1 (4.10 Å), N2–P1 (4.08 Å) and N1–P1 (3.20 Å) higher, though it can misrank them. The relaxation kept any symmetry that the pair has, which may be all that stops its atoms from going back."]}, "run_times": {"this_property": ["The learned potential PET-OMat, relaxations of a supercell with an antisite pair (78 atoms, 10 defect positions): 1.7 min on 16 vCPUs (AMD EPYC).", "r²SCAN relaxation in a fixed cell, 7 runs (78 atoms, 8 k-points): from 36 s (8 steps) to 66 s (9 steps) on 16 vCPUs (Intel Xeon), summing to 5.5 min.", "r²SCAN single point, 13 runs (78 atoms): from 17 s to 73 s (both of those: 8 k-points, spin-polarised) on 16 vCPUs, summing to 9.9 min.", "r²SCAN single point, 2 runs (26 atoms): 13 s (24 k-points) and 22 s (54 k-points) on 4 vCPUs (AMD EPYC).", "Together these used 4.6 vCPU-hours.", "Its runs, timed or not, include those on the perfect crystal."]}}